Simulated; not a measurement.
{"material": "amorphous La₂O₃", "defect": "interstitial Co", "method": "These results are calculated by density functional theory, in the hybrid HSE06 unless a key names another functional. The film is modelled by 6 periodic cells, with no surface, which were chosen from 9 for a low energy and a wide gap. First the learned potential PET-MAD-S 1.6 quenched them from the melt at about 400 K/ps, with springs to keep hot anions from pairing. r²SCAN then aged each by keeping whichever of over 100 local disturbances lowered it, and r²SCAN+rVV10 relaxed it to zero stress. Plain r²SCAN then relaxed its atoms once more. Each site is a random hollow of a cell. The film only relaxes about the defect, and isn't melted or annealed with it, so an impurity that was there during growth may be bonded otherwise. The search can move the defect by a bond or more, and to another place at each charge. Our plane-wave PAW DFT code relaxed each charge at fixed volume and spin, first in r²SCAN (500 eV) from distorted starts and from the neighbouring charges' structures, and then in HSE06 (450 eV) from the best of those, at Γ. Spin–orbit coupling and zero-point motion are left out. Charged cells have Kumagai and Oba's correction, and vertical levels that of Gake et al., both in our own code, with the film's dielectric constants from perturbation theory in r²SCAN, at Γ in one to three of its cells.", "known_error": "In our tests, mostly on vacancies, H and main-group guests in oxides and nitrides, a site's thermodynamic level in HSE06 moved by 0.05 eV in VASP at the same structures (root mean square), by 0.2 in a cell four times as large, and by 0.2 with 60% more starts, which moved a mean of six sites by 0.1. Most hardly moved, and a few by 1 eV or more. Those starts moved HSE06's vertical levels by 0.4 eV, and formation energies in both HSE06 and r²SCAN by 0.2, apart from two sites in Si₃N₄. Where we compared them, HSE06's gaps of such cells lay from about 1.5 eV under measured ones (SiO₂ and AlN) to about 1 over (Nb₂O₅), so whether a level near an edge is in a real film's gap isn't settled.", "check_against_measurements": "In HSE06, eleven vertical levels in amorphous oxides were 0.9 eV from measured absorption, photoemission and detrapping energies (root mean square), which misses our bar of 0.6, though an absorption also has the attraction that these leave out. The error in a change was 1.2 eV, against 2.1 for predicting none. HSE06's thermodynamic levels in two silicate glasses failed against redox potentials in melts: under 80% of pairs were in order, and changes were worse than predicting none. A melt compensates each charge and these cells don't, and the errors follow the defect's charge, by about 1 eV for each unit.", "definitions": "A level is the Fermi level at which two relaxed charges are equal in energy, whatever barrier lies between them. A vertical level keeps the atoms of its first charge, and has no attraction between electron and hole. Each method's edges are its own highest filled and lowest empty levels of the same cell with nothing added. They can be tail states, and they and the film's own traps can lie on the miscoordinated atoms that a fast quench leaves. U is the level at which a charge gains an electron less that at which it loses one. It is given only at sites where every carrier is on or beside the defect, and the spin on the Co changes in both steps with no bond between anions made or broken, so its mean needn't be the difference of the mean levels. A carrier counts as spread if under about half of it lies in a sphere of 15 atoms' volume. So small a cell can't hold a shallow, hydrogen-like state. A state with no unpaired electron is spin-restricted. Each method has its own state of each charge, which is the lowest that it found, except that one with a spread carrier has to be 0.7 eV lower to count, and one with a carrier trapped elsewhere 0.5 eV. Charges that weren't tried can be lower, as the film itself can trap further carriers. A bond is any contact within 0.45 Å of the covalent radii's sum that no third atom bridges at over 80°. Formation energies have the Fermi level at the method's own valence edge, and exchange atoms with fcc Co. They leave out what the glass itself gained, where undoing the defect shows a gain. If the Co held all the change, its formal valence would be the charge. An atom's spin or share is that in its Voronoi cell.", "charges_tried": ["+4", "+3", "+2", "+1", "0"], "site": "4 of 6", "place_angstrom": [10.7, 4.86, 1.58], "the_host_cells_atoms_by_number_of_bonds_in_r2scan": {"La": {"5": 1, "6": 29, "7": 12}, "O": {"3": 2, "4": 48, "5": 13}}, "structure_before_relaxing_made_from_the_r2scan_host": {"lattice_angstrom": [[11.757, 0.444, 0.135], [0.454, 12.668, -0.64], [0.139, -0.635, 12.331]], "positions_angstrom": {"La1": [8.71, 5.43, 1.19], "La2": [9.55, 11.95, 7.87], "La3": [7.86, 2.36, 2.75], "La4": [1.95, 3.36, 6.98], "La5": [11.93, 8.4, 2.04], "La6": [4.25, 1.99, 0.21], "La7": [7.84, 1.66, 11.31], "La8": [10.74, 0.7, 5.07], "La9": [5.92, 7.7, 11.26], "La10": [7.96, 8.59, 8.49], "La11": [1.58, 0.22, 9.69], "La12": [5.89, 8.88, 5.01], "La13": [4.77, 3.44, 4.09], "La14": [8.48, 4.96, 9.33], "La15": [11.64, 6.86, 7.69], "La16": [9.58, 9.23, 5.08], "La17": [0.75, 4.05, 10.49], "La18": [1.77, 1.39, 3.23], "La19": [6.97, 2.6, 7.31], "La20": [8.02, 5.66, 5.15], "La21": [7.64, 12.29, 4.85], "La22": [10.27, 7.35, 11.23], "La23": [2.16, 4.77, 1.53], "La24": [5.25, -0.96, 9.1], "La25": [11.74, 10.65, 10.45], "La26": [5.3, 6.48, 2.18], "La27": [1.14, 10.42, 6.13], "La28": [3.4, 10.69, 11.77], "La29": [4.45, 4.34, 10.56], "La30": [5.99, 12.09, 1.92], "La31": [3.02, 10.23, 2.89], "La32": [3.41, 8.79, 8.27], "La33": [8.03, 10.83, 11.3], "La34": [2.44, 7.03, 4.78], "La35": [10.4, 11.67, 1.53], "La36": [8.1, 8.89, 1.88], "La37": [10.56, 2.59, 7.92], "La38": [-0.41, 4.47, 4.18], "La39": [3.42, 0.09, 6.18], "La40": [2.16, 7.85, -0.99], "La41": [11.33, 1.46, 12.9], "La42": [5.42, 6.02, 7.64], "O43": [1.22, 5.28, 5.9], "O44": [2.26, 9.37, 10.19], "O45": [12.27, 3.6, 2.28], "O46": [11.42, 0.79, 2.72], "O47": [8.13, 8.54, 11.21], "O48": [9.83, 7.42, 1.35], "O49": [8.14, 11.16, 1.25], "O50": [3.04, 2.19, 5.17], "O51": [7.15, 7.37, 3.6], "O52": [9.23, 4.46, 3.45], "O53": [9.61, 6.99, 8.87], "O54": [2.68, 3.68, -0.59], "O55": [0.21, 11.49, 8.22], "O56": [11.57, 2.82, 5.55], "O57": [4.14, 5.89, 12.44], "O58": [7.67, 10.12, 3.98], "O59": [8.8, 4.18, 7.06], "O60": [11.78, 2.26, 10.63], "O61": [3.45, 11.12, 7.32], "O62": [9.78, 4.99, 11.3], "O63": [6.14, 4.03, 8.84], "O64": [3.19, -0.22, 2.12], "O65": [0.87, 6.11, 3.08], "O66": [4.05, 6.95, 9.64], "O67": [11.14, 9.86, 0.01], "O68": [1.39, 9.01, 4.0], "O69": [4.2, 7.62, 6.37], "O70": [7.09, 7.39, 6.56], "O71": [13.69, 14.31, 7.12], "O72": [5.5, 10.52, 0.1], "O73": [5.76, 9.51, 9.17], "O74": [6.49, 4.34, 2.66], "O75": [6.12, 1.35, 4.09], "O76": [7.22, -0.28, 10.12], "O77": [0.99, 5.61, 12.44], "O78": [6.4, 1.03, 0.96], "O79": [5.87, 2.76, 11.55], "O80": [8.88, 1.02, 6.71], "O81": [3.78, -0.25, 10.81], "O82": [12.29, 7.08, 9.96], "O83": [5.61, 0.5, 7.2], "O84": [6.84, 6.63, 9.42], "O85": [1.34, 8.31, 6.98], "O86": [6.98, 7.05, 0.62], "O87": [3.42, 2.74, 2.22], "O88": [8.81, 0.43, 3.86], "O89": [9.71, -0.54, 12.38], "O90": [10.12, 6.95, 5.48], "O91": [10.69, 11.2, 5.74], "O92": [6.01, 4.39, 5.95], "O93": [0.95, -0.69, 11.87], "O94": [3.63, 5.39, 3.43], "O95": [8.66, 2.35, 9.26], "O96": [4.29, 8.31, 3.43], "O97": [7.96, 10.53, 6.83], "O98": [9.0, 3.03, 0.78], "O99": [5.02, 11.23, 4.12], "O100": [2.27, 9.46, 0.83], "O101": [10.22, 9.7, 2.94], "O102": [9.67, 10.15, 9.38], "O103": [11.62, 4.51, 8.41], "O104": [2.73, 4.11, 9.02], "O105": [1.92, 11.98, 4.32], "Co106": [10.7, 4.86, 1.58]}}, "gap_in_hse06_ev": 4.81, "gap_in_r2scan_ev": 3.78, "levels": [{"charges": "+4/+3", "above_valence_edge_in_hse06_ev": 0.63, "below_conduction_edge_in_hse06_ev": 4.18, "above_valence_edge_in_r2scan_ev": 0.48}, {"charges": "+3/+2", "above_valence_edge_in_hse06_ev": 1.56, "below_conduction_edge_in_hse06_ev": 3.26, "above_valence_edge_in_r2scan_ev": 1.18}, {"charges": "+2/+1", "above_valence_edge_in_hse06_ev": 3.13, "below_conduction_edge_in_hse06_ev": 1.68, "above_valence_edge_in_r2scan_ev": 2.15}, {"charges": "+1/0", "above_valence_edge_in_hse06_ev": 4.03, "below_conduction_edge_in_hse06_ev": 0.78, "above_valence_edge_in_r2scan_ev": 3.02}], "vertical_levels": [{"from_charge": "+4", "to_charge": "+3", "above_valence_edge_in_hse06_ev": 1.98, "below_conduction_edge_in_hse06_ev": 2.83}, {"from_charge": "+3", "to_charge": "+4", "above_valence_edge_in_hse06_ev": -0.46, "below_conduction_edge_in_hse06_ev": 5.27, "notes_on_hse06": ["Here it lies within the valence band."]}, {"from_charge": "+3", "to_charge": "+2", "above_valence_edge_in_hse06_ev": 2.7, "below_conduction_edge_in_hse06_ev": 2.11}, {"from_charge": "+2", "to_charge": "+3", "above_valence_edge_in_hse06_ev": 0.39, "below_conduction_edge_in_hse06_ev": 4.42}, {"from_charge": "+1", "to_charge": "+2", "above_valence_edge_in_hse06_ev": 0.87, "below_conduction_edge_in_hse06_ev": 3.94}, {"from_charge": "0", "to_charge": "+1", "above_valence_edge_in_hse06_ev": 3.07, "below_conduction_edge_in_hse06_ev": 1.74}], "u_by_charge_in_hse06_ev": {"+3": 0.92, "+2": 1.57, "+1": 0.9}, "gained_by_the_glass_itself_in_hse06_ev": 0.09, "gained_by_the_glass_itself_in_r2scan_ev": 0.09, "states_in_hse06": [{"charge": "+4", "unpaired_electrons": 3, "carriers": "on or beside the defect", "lowest_of_the_charges_tried_at_fermi_levels": "below 0.63 eV", "formation_energy_in_r2scan_ev": -4.41, "correction_included_in_hse06_ev": 1.45, "bonds_of_the_added_Co": "O at 1.76, O at 1.84, O at 1.84, O at 1.91, O at 1.94 Å", "atoms_with_most_spin": [{"atom": "Co106", "spin": 2.38}, {"atom": "O45", "spin": 0.29, "from_the_added_atom_angstrom": 1.8, "bonds": "Co at 1.76, La at 2.53, La at 2.60, La at 2.67 Å"}, {"atom": "O65", "spin": 0.22, "from_the_added_atom_angstrom": 1.9, "bonds": "Co at 1.94, La at 2.42, La at 2.52, La at 2.53, La at 2.99 Å"}, {"atom": "O48", "spin": 0.13, "from_the_added_atom_angstrom": 1.8, "bonds": "Co at 1.84, La at 2.49, La at 2.52, La at 2.58, La at 2.72 Å"}], "other_minima": [{"uncorrected_energy_over_this_in_hse06_ev": 0.12, "unpaired_electrons": 5}, {"uncorrected_energy_over_this_in_hse06_ev": 0.27, "unpaired_electrons": 1}, {"uncorrected_energy_over_this_in_hse06_ev": 0.32, "unpaired_electrons": 3}], "unpaired_electrons_tried_in_either_method": [1, 3, 5], "starts": {"HSE06": 4, "r²SCAN": 25}, "largest_force_ev_per_angstrom": 0.038, "relaxed_positions_of_atoms_that_moved_over_0.15_angstrom": {"La1": [8.31, 5.25, 1.02], "La3": [7.56, 2.0, 2.38], "La4": [2.2, 3.45, 7.06], "La5": [12.06, 8.63, 2.17], "La7": [7.61, 1.99, 10.87], "La8": [10.52, 0.75, 4.99], "La14": [8.67, 5.06, 9.09], "La15": [11.81, 6.95, 7.9], "La17": [0.43, 3.95, 10.75], "La18": [1.72, 1.25, 3.36], "La19": [7.12, 2.57, 7.27], "La21": [7.5, 12.27, 4.76], "La23": [2.33, 4.83, 1.46], "La26": [5.24, 6.62, 2.25], "La28": [3.24, 10.67, 11.86], "La30": [5.9, 11.84, 1.86], "La34": [2.56, 7.06, 4.91], "La37": [10.87, 2.54, 7.92], "La38": [-0.53, 4.65, 4.74], "La41": [11.07, 1.35, 12.71], "O43": [1.31, 5.36, 5.99], "O45": [11.74, 4.28, 1.09], "O46": [11.36, 1.0, 2.64], "O47": [8.13, 8.6, 11.06], "O48": [9.92, 7.15, 1.4], "O49": [8.12, 11.04, 1.17], "O52": [9.88, 5.05, 2.86], "O53": [9.75, 7.14, 8.92], "O54": [2.62, 3.85, -0.8], "O57": [3.9, 5.77, 12.64], "O59": [8.93, 4.21, 6.85], "O63": [6.66, 3.68, 9.26], "O64": [3.09, -0.29, 2.22], "O65": [0.61, 5.88, 2.98], "O66": [4.05, 6.99, 9.84], "O71": [13.82, 14.45, 7.21], "O72": [5.22, 10.34, 0.2], "O74": [6.76, 4.29, 2.8], "O75": [5.94, 1.26, 3.93], "O76": [7.15, -0.14, 10.08], "O77": [0.68, 5.64, 12.73], "O78": [6.14, 0.8, 0.93], "O79": [5.73, 2.88, 11.91], "O80": [8.73, 0.96, 6.49], "O82": [12.32, 6.9, 10.18], "O85": [1.43, 8.37, 7.1], "O87": [3.13, 2.74, 2.19], "O88": [8.68, 0.4, 3.69], "O90": [10.18, 7.02, 5.65], "O95": [8.93, 2.03, 8.99], "O98": [8.71, 2.96, 0.53], "O100": [2.13, 9.44, 1.0], "O102": [9.61, 10.31, 9.34], "O103": [11.79, 4.52, 8.49], "O104": [3.77, 4.3, 8.38], "Co106": [11.12, 5.8, 1.72]}}, {"charge": "+3", "unpaired_electrons": 4, "carriers": "on or beside the defect", "lowest_of_the_charges_tried_at_fermi_levels": "above 0.63 eV and below 1.56 eV", "formation_energy_in_r2scan_ev": -3.93, "correction_included_in_hse06_ev": 0.89, "bonds_of_the_added_Co": "O at 1.80, O at 1.90, O at 1.93, O at 2.04, O at 2.19 Å", "atoms_with_most_spin": [{"atom": "Co106", "spin": 3.06}, {"atom": "O45", "spin": 0.31, "from_the_added_atom_angstrom": 1.8, "bonds": "Co at 1.80, La at 2.47, La at 2.61, La at 2.65 Å"}, {"atom": "O65", "spin": 0.18, "from_the_added_atom_angstrom": 1.9, "bonds": "Co at 1.93, La at 2.43, La at 2.54, La at 2.56, La at 2.91 Å"}, {"atom": "O48", "spin": 0.18, "from_the_added_atom_angstrom": 1.9, "bonds": "Co at 1.90, La at 2.46, La at 2.48, La at 2.56, La at 2.70 Å"}], "other_minima": [{"uncorrected_energy_over_this_in_hse06_ev": 0.1, "unpaired_electrons": 2}, {"uncorrected_energy_over_this_in_hse06_ev": 0.18, "unpaired_electrons": 4}], "unpaired_electrons_tried_in_either_method": [0, 2, 4], "starts": {"HSE06": 3, "r²SCAN": 25}, "largest_force_ev_per_angstrom": 0.034, "relaxed_positions_of_atoms_that_moved_over_0.15_angstrom": {"La1": [8.35, 5.27, 1.09], "La3": [7.54, 2.03, 2.39], "La4": [2.22, 3.47, 7.07], "La5": [12.07, 8.62, 2.14], "La7": [7.64, 2.01, 10.87], "La8": [10.51, 0.79, 5.0], "La14": [8.71, 5.07, 9.07], "La15": [11.83, 6.99, 7.89], "La17": [0.42, 4.0, 10.79], "La18": [1.72, 1.26, 3.36], "La19": [7.13, 2.59, 7.26], "La20": [7.88, 5.64, 4.99], "La21": [7.5, 12.27, 4.76], "La23": [2.3, 4.86, 1.44], "La26": [5.24, 6.62, 2.22], "La28": [3.25, 10.66, 11.86], "La30": [5.91, 11.84, 1.86], "La33": [8.09, 10.95, 11.22], "La37": [10.93, 2.52, 7.98], "La38": [-0.57, 4.66, 4.8], "La41": [11.09, 1.39, 12.72], "O43": [1.34, 5.38, 6.03], "O45": [11.72, 4.26, 1.1], "O46": [11.36, 1.01, 2.66], "O47": [8.15, 8.61, 11.06], "O48": [9.91, 7.18, 1.39], "O52": [9.66, 5.06, 3.12], "O53": [9.76, 7.15, 8.94], "O54": [2.65, 3.83, -0.8], "O57": [3.96, 5.77, 12.59], "O59": [8.91, 4.24, 6.82], "O63": [6.69, 3.69, 9.26], "O64": [3.1, -0.28, 2.22], "O65": [0.61, 5.89, 3.06], "O66": [4.09, 6.99, 9.79], "O70": [7.16, 7.33, 6.45], "O71": [13.86, 14.45, 7.24], "O72": [5.24, 10.34, 0.18], "O74": [6.67, 4.32, 2.78], "O75": [5.93, 1.27, 3.93], "O76": [7.17, -0.12, 10.09], "O77": [0.86, 5.73, 12.69], "O78": [6.15, 0.81, 0.94], "O79": [5.73, 2.86, 11.87], "O80": [8.71, 0.96, 6.49], "O82": [12.33, 6.93, 10.17], "O84": [6.93, 6.58, 9.3], "O85": [1.44, 8.41, 7.1], "O87": [3.12, 2.75, 2.19], "O88": [8.67, 0.42, 3.69], "O90": [10.27, 7.11, 5.75], "O95": [8.96, 2.04, 8.99], "O98": [8.72, 2.98, 0.55], "O100": [2.14, 9.46, 0.99], "O102": [9.63, 10.32, 9.33], "O103": [11.78, 4.53, 8.5], "O104": [3.82, 4.29, 8.36], "Co106": [11.1, 5.77, 1.85]}}, {"charge": "+2", "unpaired_electrons": 3, "carriers": "on or beside the defect", "lowest_of_the_charges_tried_at_fermi_levels": "above 1.56 eV and below 3.13 eV", "formation_energy_in_r2scan_ev": -2.75, "correction_included_in_hse06_ev": 0.48, "bonds_of_the_added_Co": "O at 1.94, O at 2.03, O at 2.03, O at 2.08, O at 2.27 Å", "atoms_with_most_spin": [{"atom": "Co106", "spin": 2.66}], "other_minima": [{"uncorrected_energy_over_this_in_hse06_ev": 0.11, "unpaired_electrons": 3}, {"uncorrected_energy_over_this_in_hse06_ev": 0.65, "unpaired_electrons": 1}], "unpaired_electrons_tried_in_either_method": [1, 3], "starts": {"HSE06": 3, "r²SCAN": 28}, "largest_force_ev_per_angstrom": 0.045, "relaxed_positions_of_atoms_that_moved_over_0.15_angstrom": {"La1": [8.4, 5.31, 1.11], "La2": [9.54, 12.09, 7.8], "La3": [7.55, 2.05, 2.39], "La4": [2.23, 3.47, 7.08], "La5": [12.01, 8.54, 2.15], "La7": [7.66, 2.01, 10.9], "La8": [10.52, 0.79, 5.01], "La14": [8.71, 5.08, 9.09], "La15": [11.83, 6.99, 7.9], "La17": [0.43, 3.98, 10.84], "La18": [1.72, 1.27, 3.35], "La19": [7.13, 2.6, 7.28], "La20": [7.9, 5.64, 4.99], "La21": [7.5, 12.27, 4.76], "La28": [3.25, 10.67, 11.85], "La30": [5.9, 11.86, 1.86], "La33": [8.09, 10.95, 11.23], "La37": [10.93, 2.54, 7.98], "La38": [-0.53, 4.68, 4.77], "La41": [11.12, 1.42, 12.74], "O43": [1.36, 5.38, 6.06], "O45": [11.86, 4.16, 1.05], "O46": [11.37, 0.99, 2.68], "O47": [8.14, 8.62, 11.07], "O48": [9.87, 7.26, 1.36], "O52": [9.63, 5.03, 3.17], "O53": [9.75, 7.16, 8.93], "O54": [2.69, 3.81, -0.84], "O57": [3.97, 5.77, 12.58], "O59": [8.91, 4.22, 6.87], "O63": [6.72, 3.68, 9.28], "O64": [3.09, -0.28, 2.22], "O65": [0.71, 5.93, 3.12], "O70": [7.17, 7.35, 6.44], "O71": [13.86, 14.45, 7.23], "O72": [5.23, 10.34, 0.18], "O74": [6.65, 4.31, 2.78], "O75": [5.93, 1.26, 3.93], "O76": [7.16, -0.11, 10.1], "O77": [0.9, 5.74, 12.67], "O78": [6.15, 0.82, 0.94], "O79": [5.75, 2.86, 11.88], "O80": [8.7, 0.96, 6.49], "O82": [12.33, 6.95, 10.16], "O84": [6.92, 6.58, 9.29], "O85": [1.42, 8.42, 7.13], "O87": [3.15, 2.74, 2.2], "O88": [8.68, 0.44, 3.69], "O90": [10.26, 7.1, 5.73], "O95": [8.96, 2.01, 9.0], "O98": [8.73, 3.0, 0.57], "O100": [2.12, 9.45, 0.98], "O102": [9.62, 10.33, 9.34], "O103": [11.8, 4.53, 8.51], "O104": [3.85, 4.28, 8.35], "Co106": [11.1, 5.74, 1.89]}}, {"charge": "+1", "unpaired_electrons": 2, "carriers": "on or beside the defect", "lowest_of_the_charges_tried_at_fermi_levels": "above 3.13 eV and below 4.03 eV", "formation_energy_in_r2scan_ev": -0.6, "correction_included_in_hse06_ev": 0.2, "bonds_of_the_added_Co": "O at 1.77, O at 1.79, La at 2.82 Å", "atoms_with_most_spin": [{"atom": "Co106", "spin": 1.91}], "other_minima": [{"uncorrected_energy_over_this_in_hse06_ev": 0.14, "unpaired_electrons": 2}], "unpaired_electrons_tried_in_either_method": [0, 2, 4], "starts": {"HSE06": 2, "r²SCAN": 24}, "largest_force_ev_per_angstrom": 0.031, "relaxed_positions_of_atoms_that_moved_over_0.15_angstrom": {"La2": [9.55, 12.1, 7.83], "La3": [7.64, 2.15, 2.44], "La4": [2.24, 3.44, 7.07], "La5": [11.85, 8.24, 2.18], "La7": [7.64, 1.99, 10.96], "La8": [10.59, 0.79, 4.99], "La14": [8.69, 5.1, 9.18], "La15": [11.86, 6.99, 7.96], "La17": [0.5, 4.02, 10.78], "La19": [7.14, 2.6, 7.34], "La25": [11.74, 10.55, 10.34], "La30": [5.91, 11.94, 1.87], "La37": [10.87, 2.59, 7.95], "La38": [-0.43, 4.74, 4.79], "La40": [2.18, 7.84, -0.83], "La41": [11.13, 1.22, 12.6], "O43": [1.39, 5.41, 6.13], "O45": [12.36, 3.35, 1.68], "O52": [9.47, 4.59, 3.34], "O53": [9.75, 7.17, 8.91], "O54": [2.64, 3.83, -0.81], "O57": [4.02, 5.77, 12.6], "O59": [8.96, 4.21, 7.04], "O63": [6.74, 3.69, 9.33], "O65": [0.88, 5.97, 3.27], "O66": [4.11, 6.97, 9.79], "O71": [13.85, 14.44, 7.2], "O72": [5.33, 10.39, 0.15], "O74": [6.61, 4.35, 2.79], "O75": [6.0, 1.27, 3.95], "O76": [7.15, -0.12, 10.11], "O77": [0.97, 5.62, 12.64], "O78": [6.23, 0.9, 0.93], "O79": [5.72, 2.85, 11.85], "O80": [8.74, 1.0, 6.52], "O82": [12.34, 6.95, 10.17], "O85": [1.38, 8.44, 7.22], "O88": [8.74, 0.46, 3.69], "O89": [9.74, -0.71, 12.38], "O93": [0.89, -0.82, 11.73], "O95": [8.98, 1.96, 9.07], "O98": [8.82, 3.02, 0.56], "O102": [9.62, 10.29, 9.32], "O103": [11.87, 4.54, 8.55], "O104": [3.86, 4.26, 8.36], "Co106": [10.87, 3.87, 2.49]}}, {"charge": "0", "unpaired_electrons": 1, "carriers": "on or beside the defect", "lowest_of_the_charges_tried_at_fermi_levels": "above 4.03 eV", "formation_energy_in_r2scan_ev": 2.42, "bonds_of_the_added_Co": "O at 1.81, O at 1.86, La at 2.65 Å", "atoms_with_most_spin": [{"atom": "Co106", "spin": 1.12}], "other_minima": [{"uncorrected_energy_over_this_in_hse06_ev": -0.2, "unpaired_electrons": 3, "carriers": "some trapped elsewhere in the film"}, {"uncorrected_energy_over_this_in_hse06_ev": 0.37, "unpaired_electrons": 1}], "unpaired_electrons_tried_in_either_method": [1, 3], "starts": {"HSE06": 3, "r²SCAN": 31}, "largest_force_ev_per_angstrom": 0.024, "relaxed_positions_of_atoms_that_moved_over_0.15_angstrom": {"La2": [9.53, 12.09, 7.82], "La3": [7.63, 2.16, 2.43], "La4": [2.23, 3.45, 7.07], "La5": [11.88, 8.29, 2.15], "La6": [4.1, 1.99, 0.21], "La7": [7.6, 1.96, 10.96], "La8": [10.59, 0.8, 4.99], "La14": [8.66, 5.09, 9.22], "La15": [11.83, 6.96, 7.91], "La17": [0.51, 4.03, 10.78], "La19": [7.13, 2.59, 7.34], "La30": [5.89, 11.95, 1.85], "La37": [10.85, 2.6, 7.98], "La38": [-0.4, 4.68, 4.7], "La41": [11.11, 1.29, 12.65], "O43": [1.4, 5.4, 6.1], "O45": [12.41, 3.32, 1.63], "O52": [9.47, 4.68, 3.35], "O53": [9.72, 7.15, 8.89], "O54": [2.65, 3.86, -0.81], "O59": [8.96, 4.18, 7.1], "O63": [6.72, 3.67, 9.34], "O65": [0.92, 6.06, 3.25], "O71": [13.89, 14.44, 7.21], "O72": [5.29, 10.38, 0.13], "O74": [6.6, 4.32, 2.78], "O75": [5.99, 1.27, 3.93], "O76": [7.13, -0.16, 10.1], "O77": [1.02, 5.64, 12.63], "O78": [6.21, 0.9, 0.91], "O79": [5.69, 2.85, 11.85], "O80": [8.72, 0.99, 6.51], "O82": [12.33, 6.96, 10.15], "O85": [1.37, 8.41, 7.17], "O88": [8.73, 0.47, 3.69], "O89": [9.71, -0.7, 12.4], "O93": [0.86, -0.79, 11.75], "O95": [8.96, 1.91, 9.08], "O98": [8.75, 3.01, 0.51], "O102": [9.61, 10.29, 9.33], "O103": [11.9, 4.54, 8.55], "O104": [3.88, 4.26, 8.34], "Co106": [10.95, 3.94, 2.5]}}]}